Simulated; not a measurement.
{"formula": "La2Co2O7", "space_group": "I-4", "property": "effective masses", "method": {"name": "r²SCAN+U without spin–orbit coupling or phonons, as the bare bands' conductivity masses, averaged over each edge's carriers at 300 K", "program": "The DFT code and BoltzTraP2 26.3.1"}, "notes": ["A carrier's mass is the harmonic mean over directions.", "The distance to the next band is the least at one k-point, among the states within 0.1 eV of the edge.", "The moments are held in their order, which a real crystal may have lost at 300 K. Another order, even of nearly the same energy, can halve or double a heavy mass.", "These masses can depend strongly on the U, and with the same U two codes differed by a quarter in one of our tests. Real carriers in such a crystal may hop as small polarons, which are left out.", "The remaining notes are on the crystal's structure and ground state.", "In our tests on oxides, the gap in r²SCAN with a U missed measured ones by 0.5 eV on average, and was about as often too wide as too narrow.", "r²SCAN+U can choose the wrong magnetic order, or give one to a crystal that really has none.", "With a U, an order of the d orbitals can distort a crystal far more than it really does."], "caution": "Some of these results are doubtful; see the notes after them.", "structure": {"cell": {"a": 7.33, "c": 10.46}, "sites": [["La", "8g", 0.0158, 0.2491, 0.1258], ["Co", "8g", 0.0017, 0.2529, 0.6289], ["O", "2a", 0, 0, 0], ["O", "2c", 0, 0.5, 0.25], ["O", "4e", 0, 0, 0.2951], ["O", "4f", 0, 0.5, 0.5504], ["O", "8g", 0.1835, 0.2081, 0.5191], ["O", "8g", 0.1946, 0.7032, 0.7285]], "relaxed_in": "r²SCAN+U (U = 2.3 eV on Co)", "starting_structure": "a guess, made by putting other elements into a known structure and scaling its cell"}, "values": {"electron_mass_mₑ": 1.2, "electron_masses_by_direction_mₑ": {"in the ab plane": 0.84, "along c": 7.2}, "electron_density_of_states_mass_mₑ": 1.3, "effective_density_of_conduction_states_at_300_K_per_cm3": 3.8e+19, "distance_to_the_next_conduction_band_of_its_spin_eV": 0.46, "hole_mass_mₑ": 6.0, "hole_masses_by_direction_mₑ": {"in the ab plane": 6.2, "along c": 5.5}, "hole_density_of_states_mass_mₑ": 9.4, "effective_density_of_valence_states_at_300_K_per_cm3": 7.2e+20, "distance_to_the_next_valence_band_of_its_spin_eV": 0.0}, "ground_state": {"method": "r²SCAN+U", "program": "dft", "energy_above_hull_meV_per_atom": 188, "magnetic_order": "antiferromagnetic"}, "notes_on_the_results": {"notes": ["Two bands of one spin meet at the valence top, to within 5 meV.", "HSE06 puts a band edge in another valley, so the masses may differ from these.", "The gap of these bands, 0.20 eV, is well under HSE06's, 0.67, but HSE06 can overstate the gaps of such compounds, so either may be the nearer.", "The real crystal may be a metal, without these band edges.", "The magnetic cell is twice as large as the crystal's primitive cell. That folds the bands, so the next band can be the same one, brought from another wavevector.", "The remaining notes are on the crystal's structure and ground state.", "The crystal's relaxation began in space group Fd-3m with 22 atoms in the primitive cell, and didn't keep that symmetry.", "Against the structure on which the magnetic orders were first compared, the lowest one's relaxation shifts atoms by up to 0.12 Å."], "on_the_method": {"known_error": "We have no test on magnets or on bands as narrow as its holes', whose masses depend strongly on the functional and the U, and whose real carriers often hop as small polarons."}}, "run_times": {"this_property": ["r²SCAN+U single point with band energies, 8 runs (44 atoms, 72 k-points, spin-polarised): from 79 s (bands at 36 k-points) to 5.2 min (bands at 160 k-points) on 16 vCPUs (AMD EPYC), summing to 32 min.", "BoltzTraP2, band interpolation and Boltzmann transport (44 atoms, 22 bands, 484 irreducible k-points): 6 s on 4 vCPUs (AMD EPYC).", "Together these used 8.6 vCPU-hours."]}}